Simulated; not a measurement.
{"formula": "MoCoZn", "space_group": "I4mm", "property": "Bader charges", "method": {"name": "r²SCAN, with Bader's analysis of the density", "program": "our DFT code", "known_error": "In our tests on over 100 crystals, our DFT code's and VASP's mean charges of an element differed by 0.01 e in the median, and by about 0.3 e at most, in perchlorates, where our DFT code's match a calculation with all the electrons."}, "notes": ["A Bader charge is not an oxidation state: in a salt it's usually smaller, and in an alloy it also counts how the atoms share the space.", "Our own script averages the atoms' charges, and gives any maximum of the density on a bond between two like atoms of a non-metal or metalloid to those atoms.", "Electrons between the atoms, as in an electride, count as an atom's unless the density has a maximum there.", "The remaining notes are on the crystal's structure and ground state.", "r²SCAN puts the magnetic metals Cr, Fe and Co too low in energy beside many of their compounds, so one that has been made can seem unstable, most of all where that element is among its competing phases.", "r²SCAN can give a metal moments that are too large, or that the real one lacks, and can choose the wrong order."], "values": {"mean_charges_e": {"Mo": 0.33, "Co": -0.26, "Zn": -0.08}, "mean_basin_volumes_Å3": {"Mo": 14.9, "Co": 12.1, "Zn": 12.7}}, "structure": {"cell": {"a": 2.76, "c": 10.442}, "sites": [["Mo", "2a", 0, 0, 0], ["Co", "2a", 0, 0, 0.3413], ["Zn", "2a", 0, 0, 0.6881]], "relaxed_in": "r²SCAN", "starting_structure": "a calculated one from the Alexandria database"}, "ground_state": {"method": "r²SCAN", "program": "our DFT code", "energy_above_hull_meV_per_atom": 90, "magnetic_order": "antiferromagnetic"}, "run_times": {"this_property": ["Our DFT code, r²SCAN single point with Bader charges (6 atoms, 1,200 k-points, spin-polarised): 69 s on 4 vCPUs (AMD EPYC)."]}}